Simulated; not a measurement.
{"formula": "MgNi4O8", "space_group": "R-3m", "property": "refractive index and optical absorption", "method": {"name": "r²SCAN+U by independent particles, moved to HSE06's gap, without excitons, local fields, phonons or spin–orbit coupling", "program": "dft", "known_error": "We have no test on magnets, and in our tests on 54 other crystals with direct gaps over 1.2 eV, it missed the refractive index measured below the gap by 3% on average."}, "notes": ["The onsets share the error of HSE06's gap. In our tests on 44 magnetic insulators of 3d metals, HSE06 missed the measured gap, mostly an edge of absorption, by 0.7 eV on average, and was usually too wide.", "The remaining notes are on the crystal's structure and ground state.", "In our tests on oxides of divalent Mn or Ni, the gap in r²SCAN with a U was mostly too narrow, by up to 1.8 eV.", "r²SCAN+U can choose the wrong magnetic order, or give one to a crystal that really has none."], "caution": "Some of these results are doubtful; see the notes after them.", "structure": {"cell": {"a": 5.65, "c": 14.647}, "sites": [["Mg", "3a", 0, 0, 0], ["Ni", "3b", 0, 0, 0.5], ["Ni", "9d", 0.5, 0, 0.5], ["O", "6c", 0, 0, 0.2312], ["O", "18h", 0.154, 0.846, 0.098]], "relaxed_in": "r²SCAN+U (U = 2.4 eV on Ni)", "starting_structure": "a calculated one from the Materials Project"}, "values": {"refractive_index_at_long_wavelengths": 2.57, "electronic_permittivity": 6.59, "refractive_index_at_589_nm": 2.85, "refractive_index_at_589_nm_by_polarisation": {"across c": 3.03, "along c": 2.47}, "birefringence_at_long_wavelengths": 0.438, "birefringence_at_589_nm": 0.564, "abbe_number": null, "onset_of_direct_absorption_at_1_per_μm_eV": 2.51, "onset_above_band_gap_eV": 0.57, "onset_of_direct_absorption_at_10_per_μm_eV": 3.03, "direct_absorption_at_589_nm_per_μm": 0.008, "efficiency_of_an_ideal_solar_cell_0.5_μm_thick_by_direct_absorption_percent": 9.6}, "ground_state": {"method": "r²SCAN+U", "program": "dft", "energy_above_hull_meV_per_atom": 55, "magnetic_order": "antiferromagnetic"}, "notes_on_the_results": {"notes": ["Every transition is moved up by 1.15 eV, which makes the least direct gap 1.94 eV, as in HSE06. That is also its band gap, to within 0.02 eV.", "The transition across r²SCAN+U's least direct gap is forbidden or nearly so: its Kane energy 2|p|²/m is under 0.01 eV. The first transition at that point whose mean Kane energy is 1 eV or more lies 1.80 eV higher.", "Direct absorption that is under 1 per μm, but can still matter in a thick piece, begins at the least direct gap of 1.94 eV.", "Some polarisation reaches 1 per μm at 2.49 eV, and at 2.69 eV all of them do, a spread of 0.20 eV. By axis, it is first reached at 2.49 eV across c and 2.59 eV along c.", "Up to 9 eV, the mean ε₂, smoothed, has peaks of 15 at 3.9 eV and 3.6 at 7.0 eV.", "Light of 589 nm lies above the direct gap, so the index there is the real part of a complex one, which we haven't tested and which can change fast with the wavelength. The mean index rises by 0.3122 from 656 to 486 nm, for an Abbe number of 5.9, which doesn't count, since the crystal absorbs at or near those wavelengths.", "Sunlight (AM1.5G) offers 16.0 mA/cm² above the band gap of 1.94 eV, of which a film 500 nm thick on a mirror, with no reflection at its front, absorbs 6.5. With only the radiative loss of a perfect absorber with that gap, a film's efficiency would be 9.6%. That is as uncertain as the absorption near the edge.", "The shift exceeds the gap that it corrects, so the strength of the absorption near the edge is uncertain. Where that absorption is strong, the index is uncertain too, even at long wavelengths. In a magnet one shift for all transitions is crude, and those within an ion's own shell, which colour many such crystals, are missing.", "The order of its spins splits polarisations that the given structure makes alike, so the spread of the onsets is unsure, and the birefringence may owe something to that order."]}, "run_times": {"this_property": ["HSE06 single point with band energies (26 atoms, 24 k-points, bands at 3 k-points, spin-polarised): 7.1 min on 16 vCPUs (Intel Xeon).", "r²SCAN+U single point with independent-particle optics, 2 runs (26 atoms, 216 k-points, spin-polarised): 80 s (1 k-point for the optics, 72 empty bands) and 96 min (105 empty bands) on 16 vCPUs.", "Together these used 28 vCPU-hours."]}}